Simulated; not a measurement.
{"formula": "KMgP", "space_group": "P4/nmm", "property": "lattice thermal conductivity", "of": {"temperature_K": 600}, "method": {"name": "the phonons' Boltzmann equation with three-phonon, four-phonon and isotope scattering, and wave-like tunnelling between branches, on forces from r²SCAN", "program": "The DFT code, phono3py 4.13 and FourPhonon 1.3, with our own scripts for the force constants", "known_error": "In our test of r²SCAN near 300 K on 44 crystals that are bonded in three dimensions, it lay typically 13% above single crystals' measured values and 50% above polycrystals', and one in ten was off by a factor of 2."}, "notes": ["The crystal is taken as perfectly ordered, and any mixing of its elements on one kind of site, as in a solid solution, would usually lower the conductivity, and greatly if their masses differ widely.", "The conductivity is a mean over directions, for the perfect lattice as it is at 0 K, whether or not that survives to this temperature.", "The force constants were fitted to the forces in 108 randomly displaced supercells, with Born charges found by perturbation theory with r²SCAN.", "The strongest bonds set the cubic forces' share, which says little of a loosely held atom.", "The carriers' medians are weighted by the heat that each mode carries, and that of the free path needn't be the product of the other two. These medians follow whichever modes still carry the heat, so more scattering can raise them.", "The carriers' speed along a direction is only its part that way, and the figures that name no direction are of the mean.", "Branches are counted from the lowest at each wavevector.", "The phonons' mesh has 2,025 wavevectors, and a listed mode's share of the heat is that of all its equivalent wavevectors together. The modes nearest Γ also stand for the longer waves that the mesh misses, so their shares, and those of the lowest frequencies, depend on the mesh. The four-phonon rates are sampled at random, so the lifetime and share of a mode that is scattered mostly that way can be far off.", "Tunnelling between branches is in the conductivity, and is left out of the shares of the heat and of the medians.", "Wavevectors q are in the reciprocal axes of the conventional cell.", "The remaining notes are on the crystal's structure and ground state.", "The gap in r²SCAN is typically 20 to 30% too narrow, by our tests."], "structure": {"origin_choice": 2, "cell": {"a": 4.448, "c": 7.562}, "sites": [["K", "2c", 0.25, 0.25, 0.3602], ["Mg", "2a", 0.75, 0.25, 0], ["P", "2c", 0.25, 0.25, 0.8151]], "relaxed_in": "r²SCAN", "starting_structure": "a calculated one from the Materials Project"}, "values": {"conductivity_W_per_m_K": 2.2, "conductivity_by_axis_W_per_m_K": {"a": 2.8, "b": 2.8, "c": 1.1}, "isotopically_pure_conductivity_W_per_m_K": 2.3, "conductivity_in_100_nm_grains_W_per_m_K": 1.9, "conductivity_by_axis_within_one_100_nm_grain_W_per_m_K": {"a": 2.4, "b": 2.4, "c": 0.86}, "frequency_below_which_heat_is_carried_in_100_nm_grains_cm-1": {"50%": 83, "90%": 232}, "percent_of_heat_by_the_lowest_three_branches_in_100_nm_grains": 58, "lattice_thermal_diffusivity_mm2_per_s": 1.4, "isochoric_heat_capacity_MJ_per_m3_K": 1.63, "heat_carriers": {"median_free_path_nm": 9.8, "median_speed_km_per_s": 2.9, "median_lifetime_ps": 3.0, "percent_of_heat_capacity_that_carries_half_the_heat": 1.9}, "heat_carriers_along_the_best_direction": {"median_speed_km_per_s": 2.2, "median_lifetime_ps": 2.9, "percent_of_heat_capacity_that_carries_half_the_heat": 1.4}, "heat_carriers_along_the_worst_direction": {"median_speed_km_per_s": 1.8, "median_lifetime_ps": 4.5, "percent_of_heat_capacity_that_carries_half_the_heat": 0.5}, "frequency_below_which_heat_is_carried_cm-1": {"50%": 70, "90%": 220}, "percent_of_heat_by_frequency_cm-1": {"0 to 50": 35, "50 to 100": 30, "100 to 150": 14, "150 to 200": 9, "200 to 250": 6, "250 to 300": 4, "over 300": 2}, "percent_of_heat_by_branch": {"1": 21, "2": 21, "3": 23, "4": 2, "5": 4, "6": 2, "7 to 18": 26}, "modes_that_carry_the_most_heat": [{"branch": 3, "at": "q = (1/15, 0, 0)", "equivalent_wavevectors": 4, "frequency_cm-1": 31, "speed_km_per_s": 6.0, "lifetime_ps": 23, "percent_of_heat": 4.1}, {"branch": 3, "at": "q = (1/15, 0, 1/9)", "equivalent_wavevectors": 8, "frequency_cm-1": 37, "speed_km_per_s": 5.5, "lifetime_ps": 13, "percent_of_heat": 3.2}, {"branch": 2, "at": "q = (1/15, 0, 1/9)", "equivalent_wavevectors": 8, "frequency_cm-1": 24, "speed_km_per_s": 3.6, "lifetime_ps": 17, "percent_of_heat": 1.8}, {"branch": 2, "at": "q = (1/15, 0, 0)", "equivalent_wavevectors": 4, "frequency_cm-1": 20, "speed_km_per_s": 3.9, "lifetime_ps": 23, "percent_of_heat": 1.7}, {"branch": 3, "at": "q = (1/15, 1/15, 1/9)", "equivalent_wavevectors": 8, "frequency_cm-1": 47, "speed_km_per_s": 5.5, "lifetime_ps": 7.4, "percent_of_heat": 1.6}, {"branch": 3, "at": "q = (1/15, 1/15, 0)", "equivalent_wavevectors": 4, "frequency_cm-1": 43, "speed_km_per_s": 5.8, "lifetime_ps": 11, "percent_of_heat": 1.6}, {"branch": 2, "at": "q = (1/15, 1/15, 1/9)", "equivalent_wavevectors": 8, "frequency_cm-1": 32, "speed_km_per_s": 3.8, "lifetime_ps": 14, "percent_of_heat": 1.5}, {"branch": 1, "at": "q = (1/15, 0, 1/9)", "equivalent_wavevectors": 8, "frequency_cm-1": 22, "speed_km_per_s": 3.1, "lifetime_ps": 19, "percent_of_heat": 1.4}], "heat_capacity_weighted_anharmonic_linewidth_percent_of_frequency": 3.3, "cubic_forces_at_classical_thermal_displacements_percent_of_harmonic": 26, "four_phonon_percent_of_heat_carrying_phonons_scattering": 16, "tunnelling_percent_of_conductivity": 6}, "ground_state": {"method": "r²SCAN", "program": "dft", "energy_above_hull_meV_per_atom": 0, "magnetic_order": "none"}, "notes_on_the_results": {"notes": ["The conductivity would be 21% higher without four-phonon scattering, and 1% lower in the relaxation-time approximation.", "Our own correction for the longest sound waves, which phono3py's mesh samples poorly, gives 8% of the conductivity.", "The grains' walls are taken to scatter every phonon. The conductivity in grains includes 0.13 W/(m K) of tunnelling, which was calculated again with the walls' scattering added to the modes' widths. The values by axis within one grain include tunnelling.", "Tunnelling isn't calculated again for the mean values without four-phonon scattering and with one isotope of each element, but is held at 0.13 W/(m K).", "By the fitted force constants, the lowest optical mode at Γ is 108 cm⁻¹, moving the atoms mostly perpendicular to c, with 99% of its kinetic energy on K; and the lowest mode of the waves that double the cell, at Z, is 44 cm⁻¹, moving the atoms mostly perpendicular to c, with 41% of its kinetic energy on P, 33% on Mg and 26% on K. A mode can be low because its atoms are heavy, so these shares needn't show which atom is held most loosely.", "A separate calculation of its harmonic spectrum, by frozen waves, found no imaginary mode at its own wavevectors."]}, "run_times": {"this_property": ["Drawing of randomly displaced supercells: 1 s on 4 vCPUs (AMD EPYC).", "r²SCAN single point, 108 runs: from 7 s (18 atoms, 12 k-points) to 21 s (30 atoms, 12 k-points) on 4 vCPUs, summing to 24 min.", "r²SCAN single point, 4 runs (30 atoms): from 8 s (16 k-points) to 13 s (3×3×3 k-mesh) on 16 vCPUs (AMD EPYC), summing to 41 s.", "r²SCAN DFPT permittivity and Born charges with their ground state (6 atoms, 100 k-points, further k-points of its own for the field's response): 24 s on 4 vCPUs (Intel Xeon).", "phono3py and FourPhonon, phonon Boltzmann transport with three-phonon scattering and randomly sampled four-phonon processes, after a fit of force constants to given forces (6 atoms, 2,025 three-phonon q-points): 3.7 min on 16 vCPUs (Intel Xeon).", "Together these used 2.8 vCPU-hours."]}}